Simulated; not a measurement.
{"formula": "Mg3Ag2", "space_group": "I4/mmm", "property": "optical response and colour of a metal", "method": {"name": "r²SCAN", "program": "dft", "known_error": "In our tests on 21 metals, its reflectance near 633 nm missed the measured one by 4 percentage points in the median, but by 19 to 28 in copper, TiN and AuAl₂, and in an earlier test by 38 in VN."}, "notes": ["The spectrum is that of independent particles, without local fields or spin–orbit coupling. The free electrons' damping isn't calculated, but taken as 0.1 eV. The transitions between bands are smeared by 0.1 eV, and their lifetimes, which would smooth peaks and dips, are left out.", "A reflectance is a flat surface's at normal incidence, and the colour is that of its mirror reflection in daylight. They and ε are means over polarisations. The film is free-standing and has that mean ε, and the sunlight is AM1.5G. The sphere is far smaller than the wavelength, and a value for a range is a mean over photon energy.", "r²SCAN puts the filled d bands of Ag too high, so any transitions from them begin too low, in a true metal by some tenths of an eV.", "The lowest plasmon is taken as the first energy at which ε₁ rises through zero with an ε₂ under 2, or under 5 if that zero is sharp. The strongest peak of energy loss can lie far higher. Over 8 eV ε₁ often grazes zero, so the plasmon can be many eV wide, and another zero could have counted. Its energy hasn't been tested against measurement."], "values": {"unscreened_plasma_energy_of_free_electrons_eV": 7.78, "polarisation_of_plasmon_and_onset": "none, as they are those of the mean ε", "lowest_plasmon_eV": 9.11, "interband_onset_eV": null, "reflectance_percent": {"450 nm": 79, "550 nm": 79, "633 nm": 76, "650 nm": 75}, "permittivity_at_633_nm": {"ε1": -21, "ε2": 23}, "interband_ε2": {"0.5 eV": 39, "0.75 eV": 11, "1 eV": 8.0, "1.25 eV": 15, "1.5 eV": 26, "2 eV": 21, "3 eV": 5.4, "5 eV": 1.4}, "plasmonic_quality_−ε1/ε2_at_633_nm": 0.94, "colour_CIELAB": {"L*": 91, "a*": -1, "b*": 0, "C*": 1}, "sunlight_absorbed_by_an_opaque_piece_percent": 21, "daylight_through_a_10_nm_film_percent": 20, "width_of_hyperbolic_range_eV": 0.0, "absorption_of_a_small_sphere_in_water_um2_per_um3": {"400 to 700 nm": 10, "700 to 1350 nm": 3.7}, "mean_interband_ε2_from_800_to_2500_nm": 16}, "structure": {"cell": {"a": 3.358, "c": 16.7}, "sites": [["Mg", "2a", 0, 0, 0], ["Mg", "4e", 0, 0, 0.19], ["Ag", "4e", 0, 0, 0.4022]], "relaxed_in": "r²SCAN", "starting_structure": "a calculated one from the Alexandria database"}, "ground_state": {"method": "r²SCAN", "program": "dft", "energy_above_hull_meV_per_atom": 6, "magnetic_order": "none"}, "notes_on_the_results": {"notes": ["The free electrons' plasma energy is 7.78 eV (7.8 across c and 7.7 along c). With the transitions between bands, the lowest plasmon lies at 9.11 eV, where the mean ε₁ rises through zero and ε₂, with the free electrons' part, is 0.94.", "Up to 8 eV, the mean ε₂ of the transitions between bands has a local peak of 26 at 1.7 eV. It is already over 1 at 0.3 eV, the lowest energy that is looked at, so no onset is given. A clear window, in which it stays under 1 just above the plasmon, is looked for only where the plasmon lies under 5 eV.", "At 633 nm, depending on the polarisation, it reflects 77% across c and 74% along c, a contrast of 2 points by the unrounded values.", "Between 0.5 and 5 eV, a small sphere of it in water absorbs with its most prominent peak at 4.73 eV, where its cross-section for each volume is 345 μm² per μm³ and ε is −3.5 + 1.2i. The sphere's plasmon needs ε₁ near −3.5 and a small ε₂."]}, "run_times": {"this_property": ["r²SCAN single point with independent-particle optics (5 atoms, 675 k-points, 28 empty bands, k·p interpolation between the k-points): 2.8 min on 4 vCPUs (AMD EPYC)."]}}